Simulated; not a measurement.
{"property": "core-level binding energies and their shifts (XPS)", "molecule": "Ti(OtBu)4", "molecule_name": "tetrakis(tert-butoxo)titanium", "structure_from": "One conformer of a single free molecule, which r²SCAN+rVV10 in our DFT code relaxed from the learned potential OrbMol's. Some such vapours are largely dimers, and some of these compounds may never have been made.", "series": ["Core levels of compounds of Ti, as free molecules, changing the ligands", "Core levels of the compounds M(OtBu)4, as free molecules, changing the central atom M"], "definition": "A binding energy is the energy that takes one electron out of that atom's core shell, with the other electrons relaxed and the nuclei held, as in the main line of an X-ray photoelectron spectrum (XPS). It counts from the vacuum level. A shift is this line less the other, so that a positive one is a higher binding energy. Its initial-state part is the change in the depth of the shell's Kohn–Sham level without a hole, and its final-state part is the rest, which is negative where the hole is better screened. Satellites, multiplets and vibrations are left out.", "method": "Plane-wave PAW DFT in VASP 6.6.1, in r²SCAN, HSE06, RPBE and PBEsol, all on that one structure, with a cutoff of 450 eV, real-space projectors, Gaussian smearing of 0.05 eV and a cube 20 Å wide, with the Coulomb kernel cut off. The PAW files are Ti_sv, C, O and H. Each energy is the difference of two self-consistent total energies, with and without the hole (ΔSCF). The hole is spherical and has no spin, and the rest of the core is frozen. The runs have no spin. The electron leaves the molecule. With a hole the bands' fillings are held, with few or no empty bands, so VASP's warnings of too few bands and of their order are expected. The energy is minimised until a step gains under 3 meV, or for at most 40 steps (twice, if those still gain over 30), in PBEsol from the ground state's orbitals, and then in each other functional from the last one's. That aims at the state which grows out of the ground state, though where the hole pulls an empty level down, electrons can drift into it. Charges are Bader's, from critic2, and count the hole's own. They're only a rough guide to a shift, since a hole makes its atom's basin swell, and the border between two atoms of one element moves easily.", "scale": "The calculation gives only differences, so each functional is made to match one measured line of each element, which no shift depends on: Ti 2p3/2 at 453.8 eV from the Fermi level in titanium (as given by the X-Ray Data Booklet), with HSE06 made to match r²SCAN on TiCl4 gas instead; C 1s at 290.84 eV in CH4 gas (as given by Wang and Chong, 2025); O 1s at 539.9 eV in H2O gas (as given by Ozaki et al., 2016). ", "known_errors": "Our lab check was on free molecules. r²SCAN missed 90 measured shifts between two gases or two atoms of one by 0.14 eV on average, or 7% of their mean size (HSE06 by 0.16 eV, RPBE by 0.21 eV and PBEsol by 0.17 eV), and by 0.8 at most, and had the right sign in 86 of the 86 of 0.2 eV or more. That met our own marks. A transition metal's own line in a compound is less sure: r²SCAN missed 6 measured shifts of Ti, Cr, Fe and Co between gases by 0.45 eV on average, or 18% (HSE06 by 0.30 eV). The scale of Ti is set in a metallic crystal, and carries over to other materials less well. On such scales r²SCAN's binding energies of gases were off from measurements by -0.1 to +0.1 eV for Sn, -1.2 to -0.3 eV for Ti, -1.1 to -0.3 eV for Cr, +0.3 to +0.4 eV for Fe and +0.2 to +0.9 eV for Co (at most 0.3%), and no other element was tested. A distance between such a line and another element's has that error too, and shifts between like compounds should be surer. On the molecules by which we chose the PAW files, r²SCAN's shifts differed on average from those of all-electron PySCF, whose whole core relaxes, by 0.09 eV for Ti (3%; 3 molecules; 0.10 eV in the final-state part alone), 0.05 eV for C (1%; 10 molecules; 0.03 eV in the final-state part alone) and 0.03 eV for O (2%; 8 molecules; 0.05 eV in the final-state part alone). A line also depends on its structure: bonds 0.02 Å shorter moved one molecule's Hf 4f by 0.22 eV.", "lines": [{"line": "Ti 2p3/2", "atom": "Ti1", "which_is": "Ti bonded to 4 O", "atoms_like_it_with_itself": 1, "bond_lengths_ang": {"O": [1.8, 1.8, 1.8, 1.81]}, "binding_energy_eV": {"r²SCAN": 462.15, "HSE06": 462.33, "RPBE": 461.85, "PBEsol": 461.84}, "shifts": [{"from": "free TiCl4's Ti bonded to 4 Cl", "eV": {"r²SCAN": -2.81, "HSE06": -2.63, "RPBE": -2.75, "PBEsol": -2.71}, "initial-state_part_in_r²SCAN_eV": -2.75, "final-state_part_in_r²SCAN_eV": -0.06}], "in_r²SCAN": {"bader_charge_without_and_with_the_hole_e": [2.23, 2.02]}}, {"line": "C 1s", "atom": "C2", "which_is": "C bonded to 3 H and C", "atoms_like_it_with_itself": 12, "bond_lengths_ang": {"H": [1.09, 1.09, 1.09], "C": [1.52]}, "binding_energy_eV": {"r²SCAN": 290.04, "HSE06": 290.07, "RPBE": 290.0, "PBEsol": 290.07}, "shifts": [{"from": "free CH4's C bonded to 4 H", "eV": {"r²SCAN": -0.8, "HSE06": -0.77, "RPBE": -0.84, "PBEsol": -0.77}, "initial-state_part_in_r²SCAN_eV": 0.13, "final-state_part_in_r²SCAN_eV": -0.93}], "in_r²SCAN": {"bader_charge_without_and_with_the_hole_e": [0.03, -1.09], "range_of_the_like_atoms'_initial-state_shifts_from_this_one_eV": [-0.16, 0.14]}}, {"line": "C 1s", "atom": "C3", "which_is": "C bonded to O and 3 C", "atoms_like_it_with_itself": 4, "bond_lengths_ang": {"O": [1.42], "C": [1.52, 1.53, 1.53]}, "binding_energy_eV": {"r²SCAN": 291.73, "HSE06": 291.84, "RPBE": 291.62, "PBEsol": 291.82}, "shifts": [{"from": "free CH4's C bonded to 4 H", "eV": {"r²SCAN": 0.89, "HSE06": 0.99, "RPBE": 0.78, "PBEsol": 0.98}, "initial-state_part_in_r²SCAN_eV": 2.23, "final-state_part_in_r²SCAN_eV": -1.34}], "in_r²SCAN": {"bader_charge_without_and_with_the_hole_e": [0.6, -0.5], "range_of_the_like_atoms'_initial-state_shifts_from_this_one_eV": [-0.16, 0.1]}}, {"line": "O 1s", "atom": "O4", "which_is": "O bonded to C and Ti", "atoms_like_it_with_itself": 4, "bond_lengths_ang": {"C": [1.42], "Ti": [1.8]}, "binding_energy_eV": {"r²SCAN": 536.16, "HSE06": 536.17, "RPBE": 536.01, "PBEsol": 536.28}, "shifts": [{"from": "free H2O's O bonded to 2 H", "eV": {"r²SCAN": -3.74, "HSE06": -3.73, "RPBE": -3.89, "PBEsol": -3.62}, "initial-state_part_in_r²SCAN_eV": -0.73, "final-state_part_in_r²SCAN_eV": -3.01}], "in_r²SCAN": {"bader_charge_without_and_with_the_hole_e": [-1.16, -0.7], "range_of_the_like_atoms'_initial-state_shifts_from_this_one_eV": [-0.27, 0.14]}}], "agreement_of_the_functionals": {"shifts_whose_sign_they_agree_on": 4, "shifts_whose_sign_they_disagree_on": 0, "their_mean_span": "0.18 eV, or 9% of the shifts' mean size"}, "structure": {"about": "In Å. The atoms with lines are numbered.", "atoms": ["Ti1 0.00 0.00 0.00", "C2 3.54 0.35 -2.17", "C3 -0.79 -2.86 -0.89", "O4 -0.75 -1.62 -0.19", "C -2.59 1.44 -2.41", "C -2.46 1.66 -0.90", "C -2.64 3.14 -0.56", "C -3.47 0.80 -0.14", "O -1.15 1.29 -0.51", "H -1.85 2.03 -2.94", "H -2.42 0.38 -2.64", "H -3.58 1.72 -2.76", "H -2.53 3.29 0.51", "H -1.89 3.73 -1.08", "H -3.63 3.49 -0.86", "H -3.29 -0.26 -0.36", "H -4.49 1.05 -0.42", "H -3.35 0.95 0.94", "C 1.93 2.27 -2.04", "C 2.07 0.76 -2.17", "C 1.37 0.26 -3.42", "O 1.47 0.15 -1.03", "H 2.43 2.62 -1.14", "H 2.37 2.78 -2.90", "H 0.87 2.54 -1.97", "H 4.03 0.68 -1.25", "H 4.06 0.79 -3.02", "H 3.63 -0.74 -2.23", "H 1.81 0.70 -4.32", "H 1.45 -0.83 -3.49", "H 0.31 0.52 -3.39", "C -1.44 -2.61 -2.26", "C 0.63 -3.37 -1.06", "C -1.63 -3.82 -0.07", "H -1.50 -3.54 -2.83", "H -2.45 -2.21 -2.13", "H -0.85 -1.89 -2.83", "H 1.09 -3.52 -0.08", "H 1.23 -2.65 -1.61", "H 0.64 -4.32 -1.59", "H -1.18 -3.96 0.92", "H -2.64 -3.43 0.07", "H -1.70 -4.79 -0.56", "C 1.44 2.40 1.92", "C 0.70 1.28 2.66", "C -0.63 1.80 3.21", "C 1.57 0.71 3.77", "O 0.42 0.23 1.75", "H 2.36 2.01 1.48", "H 0.82 2.80 1.12", "H 1.69 3.21 2.60", "H -0.47 2.60 3.93", "H -1.16 0.99 3.71", "H -1.25 2.17 2.40", "H 1.81 1.47 4.51", "H 2.50 0.32 3.36", "H 1.04 -0.11 4.26"]}, "run_times": ["the ground state of a molecule in VASP, in PBEsol and then RPBE and then r²SCAN and then HSE06 (57 atoms): 694 s on 16 vCPUs (Intel Xeon).", "a core hole of a molecule in VASP, in PBEsol and then RPBE and then r²SCAN and then HSE06, 4 runs (57 atoms): 495 to 803 s each on 16 vCPUs (AMD EPYC, Intel Xeon)."]}